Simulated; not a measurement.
{"formula": "SrBr2·6H2O", "space_group": "P321", "property": "quasiparticle band gap", "method": {"name": "G₀W₀ from r²SCAN, without phonons or spin–orbit coupling, but for the values that name the coupling", "program": "dft", "known_error": "In our tests on 11 crystals to which it gave over 7 eV, G₀W₀ from r²SCAN missed the measured band gap by 0.45 eV on average and by up to 0.9, and was too wide in all five oxides and too narrow in three of four fluorides."}, "notes": ["For the gap with spin–orbit coupling, each band edge is moved as the coupling moves it in r²SCAN.", "Excitons absorb light below this gap: by some tens of meV in a covalent semiconductor, by up to several tenths of an eV in an oxide, and by 1 to 4 eV where molecular ions or separate groups, such as NO₂⁻ or VO₄³⁻, hold them.", "The DFT code gives the quasiparticle levels, and our own scripts extrapolate them in plane waves and k-points and interpolate them onto a denser mesh of k-points."], "caution": "Some of these results are doubtful; see the notes after them.", "structure": {"cell": {"a": 8.149, "c": 4.067}, "sites": [["Sr", "1a", 0, 0, 0], ["O", "3e", 0.3135, 0, 0], ["O", "3f", 0.786, 0, 0.5], ["H", "6g", 0.0954, 0.4331, 0.9044], ["H", "6g", 0.1088, 0.767, 0.4789], ["Br", "2d", "1/3", "2/3", 0.5593]], "relaxed_in": "r²SCAN+rVV10", "starting_structure": "a measured one from the Crystallography Open Database"}, "values": {"band_gap_eV": 7.3, "gap_type": "direct, or nearly so", "valence_top_at": "Γ", "conduction_bottom_at": "Γ", "least_direct_gap_eV": 7.3, "numerical_error_eV": 0.06, "quasiparticle_weight_at_valence_top": 0.82, "quasiparticle_weight_at_conduction_bottom": 0.87, "gap_between_the_same_states_in_r²SCAN_eV": 4.74, "gap_between_the_same_states_with_bare_exchange_eV": 12.1, "band_gap_with_spin_orbit_eV": 7.26, "least_direct_gap_with_spin_orbit_eV": 7.26}, "ground_state": {"method": "r²SCAN+rVV10", "program": "dft", "energy_above_hull_meV_per_atom": 0, "band_gap_eV": 4.64, "magnetic_order": "none"}, "notes_on_the_results": {"notes": ["G₀W₀ starts from r²SCAN without rVV10, whose gap on this structure is 4.74 eV.", "Other k-points, in another valley or along a flat band, lie so near an edge in energy that whether the gap is direct is too close to tell. Taken at face value, the valence band is 0.02 eV lower at M than at Γ.", "On 36 k-points, with the screening and the empty bands cut off at 100 eV, G₀W₀'s gap is an unconverged 7.00 eV. Extrapolating the mesh, from 16 and 36 points, changes that by −0.02 eV. Extrapolating the basis, by runs with harder PAW files and cutoffs of up to 260 eV on a coarser mesh, and by a remainder that is fitted to higher cutoffs in small cells, changes it by +0.31 eV. The numerical error is about ±0.06 eV, mostly from the basis."]}, "run_times": {"this_property": ["G₀W₀@r²SCAN quasiparticle energies with their ground state, 5 runs (21 atoms): from 11 s (2 k-points, 567 bands, 100 eV screening cutoff) to 97 s (36 k-points, 567 bands, 100 eV screening cutoff) on 4 vCPUs (Intel Xeon), summing to 3.5 min.", "G₀W₀@r²SCAN quasiparticle energies with their ground state (21 atoms, 2 k-points, 2,272 bands, 260 eV screening cutoff): 30 s on 16 vCPUs (Intel Xeon).", "r²SCAN+rVV10 single point with band energies, 2 runs (21 atoms, 45 k-points): 13 s (bands at 1 k-point) and 15 s (bands at 9 k-points) on 4 vCPUs (Intel Xeon).", "r²SCAN single point, 2 runs (21 atoms): 8 s (45 k-points) and 16 s (243 k-points) on 4 vCPUs (AMD EPYC).", "r²SCAN single point with band energies (21 atoms, 45 k-points, bands at 64 k-points): 9 s on 16 vCPUs (AMD EPYC).", "r²SCAN single point with band energies (21 atoms, 45 k-points, bands at 4 k-points): 10 s on 4 vCPUs (AMD EPYC).", "r²SCAN+SOC single point with band energies (21 atoms, 45 k-points, with a search for the band edges over many further k-points): 19 s on 16 vCPUs (Intel Xeon).", "r²SCAN single point with band energies (21 atoms, 45 k-points, bands at 2 k-points): 14 s on 4 vCPUs (Intel Xeon).", "Together these used 35 vCPU-minutes."]}}